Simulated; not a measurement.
{"formula": "MgZrIrAl", "space_group": "F-43m", "property": "relaxed structure and formation energy", "method": {"name": "r²SCAN", "program": "dft", "known_error": "On alloys and other crystals with few anions or none in our tests, it missed measured formation enthalpies by 0.05 eV per atom and volumes by 1.5% on average. Its competing phases and elements may have used one too. Put on one zero, their energies agreed within 0.13 meV per atom in nine of ten, but about one magnetic run in fifty ended in another state."}, "notes": ["A learned potential took the relaxation's first steps, and DFT finished it. No distortion of lower symmetry was looked for, except any that an order of spins or orbitals brings, so the crystal may be unstable against one.", "The values with spin–orbit coupling rest on a further run, with no atom moved. All the others leave it out.", "The hull is built from a list of measured and predicted phases of these elements, in the same method. Most of those were relaxed by a learned potential and then loosely by DFT, which in a few left the potential's cell as it was.", "In our tests the cohesive energies of 22 transition metals missed by 0.4 eV per atom on average, and a compound carries its elements' errors in proportion.", "The formation energy is relative to hcp Mg, ω-Zr (lower in r²SCAN than its usual form), fcc Ir and fcc Al.", "Our list of phases has no other structure of this formula, so none was compared.", "In an intermetallic compound, boride, carbide or silicide of a transition metal, the gap in r²SCAN can be too wide as well as too narrow."], "values": {"formation_energy_eV_per_atom": -0.728, "energy_above_hull_meV_per_atom": 53, "cohesive_energy_eV_per_atom": 5.26, "band_gap_eV": 1.15, "gap_is_direct": false, "least_direct_gap_eV": 1.7, "density_g_per_cm3": 8.39, "volume_Å3_per_atom": 16.56, "magnetic_order": "none", "formation_energy_with_spin_orbit_eV_per_atom": -0.724, "band_gap_with_spin_orbit_eV": 1.15, "least_direct_gap_with_spin_orbit_eV": 1.65, "dimensions_of_bonding": 3, "is_polar": false, "nearest_neighbours_Å": {"Mg–Al": 2.78, "Mg–Zr": 2.78, "Zr–Ir": 2.78}, "neighbours": {"Mg": "4 Zr at 2.78 Å, 4 Al at 2.78 Å and 6 Ir at 3.21 Å", "Zr": "4 Ir at 2.78 Å, 4 Mg at 2.78 Å and 6 Al at 3.21 Å", "Ir": "4 Zr at 2.78 Å, 4 Al at 2.78 Å and 6 Mg at 3.21 Å", "Al": "4 Mg at 2.78 Å, 4 Ir at 2.78 Å and 6 Zr at 3.21 Å"}, "lowest_mixture_of_other_formulas": [{"formula": "Zr6Ir5Al7", "space_group": "P6_3/mcm", "share_of_atoms": 0.618, "formation_energy_eV_per_atom": -1.01, "structure_is_by_analogy": true}, {"formula": "Mg44Ir7", "space_group": "F-43m", "share_of_atoms": 0.25, "formation_energy_eV_per_atom": -0.228, "structure_is_from": "the Materials Project"}, {"formula": "MgZrIr", "space_group": "Pnma", "share_of_atoms": 0.103, "formation_energy_eV_per_atom": -0.685, "structure_is_by_analogy": true}, {"formula": "ZrIrAl", "space_group": "Pnma", "share_of_atoms": 0.029, "formation_energy_eV_per_atom": -1.024, "structure_is_from": "Alexandria"}], "energy_above_that_mixture_meV_per_atom": 53}, "structure": {"cell": {"a": 6.422}, "sites": [["Mg", "4a", 0, 0, 0], ["Zr", "4c", 0.25, 0.25, 0.25], ["Ir", "4b", 0.5, 0.5, 0.5], ["Al", "4d", 0.75, 0.75, 0.75]], "relaxed_in": "r²SCAN", "before_relaxation": {"source": "a calculated one from the Open Quantum Materials Database", "space_group": "F-43m", "cell": {"a": 6.46}, "sites": [["Mg", "4a", 0, 0, 0], ["Zr", "4c", 0.25, 0.25, 0.25], ["Ir", "4b", 0.5, 0.5, 0.5], ["Al", "4d", 0.75, 0.75, 0.75]]}}, "notes_on_the_results": {"notes": ["No moments survive from a start with parallel spins.", "The band gap is indirect, from L to X. The least direct gap lies at L."]}, "run_times": {"relaxation_and_ground_state": ["The learned potential PET-MAD, first guess at the structure, which DFT may not use (4 atoms): 11 s on 4 vCPUs (Intel Xeon).", "r²SCAN single point, 3 runs (4 atoms): from 5 s (5×5×5 k-mesh) to 7 s (8×8×8 k-mesh) on 4 vCPUs (AMD EPYC), summing to 19 s.", "r²SCAN relaxation (4 atoms, 5×5×5 k-mesh, 4 steps): 8 s on 4 vCPUs (AMD EPYC).", "r²SCAN single point with band energies, 2 runs (4 atoms, 5×5×5 k-mesh): 6 s (bands at 20 k-points) and 7 s (bands at 47 k-points) on 4 vCPUs (AMD EPYC).", "r²SCAN+SOC single point with band energies (4 atoms, 5×5×5 k-mesh, bands at 9 k-points): 7 s on 4 vCPUs (AMD EPYC).", "Together these used 3.9 vCPU-minutes."]}}